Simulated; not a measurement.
{"step": "SiH3N(C(CH3)(NCH(CH3)2))(CH(CH3)2)* → SiH2N(C(CH3)(NCH(CH3)2))(CH(CH3)2)* + H*", "face": "δ-Ni₂Si(100)", "about": "Part of a network of reactions for the thermal atomic layer deposition of Ni2Si on itself. The slab was cut from the crystal at rev-vdW-DF2's lattice (a = 5.016, b = 3.715, c = 7.040 Å), and is 6.9 Å thick, with its lowest 44% of atoms held and Ni outermost. In rev-vdW-DF2 it had the lowest surface energy, by only 1 to 3%, of 57 endings of 9 low-index faces that aren't polar, each in its smallest cell, at chemical potentials midway between those of the film's equilibria with its two neighbouring solids. In rev-vdW-DF2's tests of this slab with Cl, CO and an adatom, a finer k-mesh than the energies' moved an energy of adsorption by up to 0.007 eV (0.5%), a wider cell (where the site was the same) by 0.009 eV (0.7%), and more held layers by 0.07 eV (5.0%), where the percentages are of those energies' mean size. The film is taken to be this form of the crystal, though it may grow in another, or be amorphous.", "method": "Plane-wave PAW DFT in our DFT code. rev-vdW-DF2 made the structures and vibrations, from starts that learned potentials proposed, and r²SCAN+rVV10, optB88-vdW and RPBE are single points on those structures. optB88-vdW is close kin to rev-vdW-DF2, so their agreement shows little, and RPBE has no dispersion, so it binds large fragments too weakly. A star marks what is adsorbed. Each fragment is alone in its cell on a clean face, where a film that grows is crowded and rough. Energies are electronic, with no zero-point energy unless they say so. The slab is Ni72Si36, with its lowest 48 atoms held, in a cell of 1.57 nm² by 25 Å, with a dipole correction. Its k-mesh is 2×2 shifted for structures and 2×2 shifted for energies, which are extrapolated from a Gaussian smearing of 0.2 eV. Each energy had a search for lower electronic states. rev-vdW-DF2's also tested for a magnet, and the other methods have spin only where it found one. Wavenumbers are with the slab held still, so by the reduced mass the stretch of a bond to one of its atoms is too low, by up to about half where that atom is much the lighter. Reactants and products are each at their lowest found, and apart, from runs that aren't among those timed here. For a metal complex that any cycle doses, a whole silane, H2, O2, O3 and N2O, that is only among the forms in which it lands from the gas. Free molecules and solids were relaxed in rev-vdW-DF2 too, in cells and meshes of their own, and each method has one cutoff for them and the slab. Atoms count as bonded within 1.22 times the sum of their covalent radii plus 0.1 Å, and hollows of different stacking aren't told apart.", "search": "The learned potential PET-MAD began 18 scans and 40 guesses with the bonds half made, and refined the lowest, which it also tried at 24 other places. Another learned potential climbed from 32 copies of the lowest tops. DFT tried 3 of the lowest paths, and a lower one may exist. Moves between sites and conformers are taken to be faster than the step. One calculator jumped between all these structures, which is the likely cause of any warning on its trajectory's energy.", "known_errors": ["Against 15 barriers of small molecules on Ru, Rh, Ir and NiAl, derived from measurements (three are those of functionals that match molecular beams, one of them RPBE), the mean absolute error was 0.41 eV (46% of the mean size) in rev-vdW-DF2, 0.50 (55%) in r²SCAN+rVV10, 0.35 (39%) in optB88-vdW and 0.16 (18%) in RPBE. On average rev-vdW-DF2 put the 7 from the gas 0.56 eV (77%) too low, the 5 splittings on the surface 0.29 eV (31%) too low and the 3 recombinations 0.28 eV (22%) too high. In rev-vdW-DF2, 29 differences between them of over 0.2 eV (0.87 on average) were 58% off, and 86% had the right sign. So rev-vdW-DF2 missed our pass mark (0.2 eV and 25%, with differences under 50% off and 85% right in sign). RPBE met it. Trends between faces are barely tested. No measured case had a halogen, a precursor or a large ligand, or was on Mo or a silicide.", "A random 162 steps were searched again on PET-MAD alone, about three times as hard and from another seed. In rev-vdW-DF2 its top was over 0.1 eV lower (about 14% of a typical barrier) in 24, and that much higher in 11. Only 10 of the lower ones were converged saddles that lead to the products, and those were at most 0.5 eV lower.", "As a test of the program alone, VASP made r²SCAN+rVV10 single points on the same structures for 1099 steps of smaller fragments without spin. Its barriers differed from our DFT code's by a mean 0.004 eV (0.6% of their mean size), and by at most 0.03."], "outcome": "The top is a saddle that was converged on DFT's forces, with a negative curvature along its mode. DFT relaxations from its two sides gave the structures before and after it. Those could stop at 0.05 eV/Å, so either may be a shelf and no true minimum.", "top_above_the_reactants_eV": {"rev-vdW-DF2": -0.02, "r²SCAN+rVV10": 0.0, "optB88-vdW": -0.03, "RPBE": -0.1, "range": "0.10 eV, of values near zero (0.03 eV without RPBE)"}, "top_above_the_free_molecule_eV": {"rev-vdW-DF2": -2.79, "r²SCAN+rVV10": -3.19, "optB88-vdW": -2.77, "RPBE": -0.79, "range": "2.40 eV, 101% of their mean size (0.42 eV without RPBE)", "signs": "agree"}, "reaction_energy_eV": {"rev-vdW-DF2": -0.37, "r²SCAN+rVV10": -0.49, "optB88-vdW": -0.22, "RPBE": -0.4, "range": "0.27 eV, 73% of their mean size (0.27 eV without RPBE)", "signs": "agree"}, "rates": {"about": "By transition-state theory, at kT/h over the highest in free energy of the top and the two sides, with no tunnelling, diffusion or count of equivalent paths. Where two fragments meet, a constant is per site, and is to be multiplied by both coverages. The adsorbate's atoms vibrate harmonically on a rigid slab, with imaginary modes and those under 50 cm⁻¹ raised to that, which understates the entropy of what is loosely bound.", "°C": [200, 300, 400], "forward": "In every method its free energy only falls, so it's at the theory's ceiling of kT/h, about 1e13 per s.", "backward": {"rev-vdW-DF2_zero_point_change_to_the_top_eV": -0.02, "rev-vdW-DF2_prefactor_over_the_top_at_300_°C_per_s": "1.0e+13", "log10_rate_constant_per_s": {"rev-vdW-DF2": [8.9, 9.6, 10.2], "r²SCAN+rVV10": [7.6, 8.6, 9.3], "optB88-vdW": [10.5, 11.0, 11.4], "RPBE": [8.6, 9.4, 10.0], "range": [2.9, 2.4, 2.1], "range_without_RPBE": [2.9, 2.4, 2.1]}}, "from_the_gas": {"about": "Of an ideal gas that is trapped at every collision, and then either leaves or takes this step, on 15 sites a nm².", "collisions_per_site_and_s_at_10_Pa": [6200.0, 5600.0, 5200.0], "log10_chance_per_collision": {"rev-vdW-DF2": [0.0, 0.0, 0.0], "r²SCAN+rVV10": [0.0, 0.0, 0.0], "optB88-vdW": [0.0, 0.0, 0.0], "RPBE": [-0.2, -1.0, -1.8], "range": [0.2, 1.0, 1.8], "range_without_RPBE": [0.0, 0.0, 0.0]}}}, "in_rev-vdW-DF2": {"apart": {"SiH3N(C(CH3)(NCH(CH3)2))(CH(CH3)2)*": "N to 1 Ni; Si to 2 Ni; H to 1 Ni (×2)", "SiH2N(C(CH3)(NCH(CH3)2))(CH(CH3)2)*": "N to 1 Ni; H to 1 Ni (×2); Si to 3 Ni and 1 Si", "H*": "H to 2 Ni"}, "along_the_path": {"before": {"eV_against_the_top_on_the_structures_mesh": -0.02, "parting_Si18–H21_Å": 1.77, "bonded": "N to 1 Ni; Si to 2 Ni; H to 1 Ni (×2)"}, "top": {"eV_against_the_top_on_the_structures_mesh": 0.0, "parting_Si18–H21_Å": 2.13, "bonded": "N to 1 Ni; Si to 2 Ni and 1 Si; H to 1 Ni (×2)"}, "after": {"eV_against_the_top_on_the_structures_mesh": 0.0, "parting_Si18–H21_Å": 2.3, "bonded": "N to 1 Ni; Si to 2 Ni and 1 Si; H to 1 Ni; H to 1 Ni and 1 Si"}}, "at_the_top": {"bonds_to_the_slab_Å": {"N6–Ni(s)": [2.0], "Si18–Ni(s)": [2.24, 2.25], "Si18–Si(s)": [2.92], "H20–Ni(s)": [1.61], "H21–Ni(s)": [1.54]}, "own_bonds_Å": {"C1–C5": 1.52, "C5–N6": 1.31, "N6–C7": 1.49, "C7–C9": 1.53, "C7–C13": 1.52, "C5–N17": 1.4, "N17–Si18": 1.78, "Si18–H19": 1.5, "Si18–H20": 1.68, "N17–C22": 1.5, "C22–C24": 1.53, "C22–C28": 1.53}, "bader_charge_e": -0.02, "bader_charges_e": {"C1": 0.01, "C5": 0.99, "N6": -1.07, "C7": 0.32, "C9": 0.02, "C13": 0.01, "N17": -1.41, "Si18": 2.1, "C22": 0.31, "C24": 0.01, "C28": 0.02}, "work_function_eV": {"clean": 4.96, "with_it": 3.99}, "d_band_centre_of_the_bonded_atoms_when_clean_eV": -1.44, "largest_move_of_a_slab_atom_Å": 0.35, "wavenumbers_cm-1": "263i 46 54 64 77 89 100 121 140 150 192 200 214 225 227 236 257 260 291 304 317 364 386 424 457 470 486 494 529 545 586 678 705 779 804 833 884 896 897 919 929 931 971 1008 1013 1091 1107 1113 1125 1148 1160 1163 1236 1295 1304 1339 1345 1348 1352 1358 1363 1371 1416 1420 1424 1428 1431 1433 1437 1445 1449 1451 1515 1539 1699 2104 2880 2928 2932 2935 2944 2948 2985 2994 2999 3002 3003 3003 3009 3010 3017 3028 3089", "structure_Å": "C1 0.00 0.00 4.39; H2 0.07 1.03 4.75; H3 -0.95 -0.42 4.77; H4 0.82 -0.59 4.81; C5 -0.01 0.00 2.87; N6 -0.01 -1.10 2.15; C7 -0.20 -2.37 2.91; H8 0.02 -2.18 3.96; C9 -1.67 -2.79 2.82; H10 -1.83 -3.71 3.41; H11 -1.96 -3.01 1.78; H12 -2.34 -2.01 3.20; C13 0.75 -3.48 2.47; H14 1.79 -3.11 2.41; H15 0.49 -3.89 1.49; H16 0.71 -4.30 3.20; N17 -0.08 1.25 2.26; Si18 -1.64 1.86 1.64; H19 -2.29 2.64 2.74; H20 -2.58 0.47 1.66; H21 -0.85 3.67 0.84; C22 0.99 2.26 2.54; H23 1.11 2.78 1.57; C24 2.33 1.59 2.83; H25 2.55 0.81 2.08; H26 2.37 1.14 3.83; H27 3.14 2.34 2.77; C28 0.66 3.34 3.57; H29 1.42 4.13 3.52; H30 0.64 2.95 4.60; H31 -0.32 3.81 3.37; Ni(s) 0.22 -1.16 0.17; Si(s) -0.57 0.83 -0.88; Ni(s) -1.46 2.90 -0.35; Ni(s) -2.79 0.73 0.09"}}, "notes": ["Whatever has over nine atoms other than H is in a wider cell than the rest. Each energy is taken against its own cell's clean slab.", "In RPBE the top lies below the reactants or the products, so the barrier is only the rise to the higher of those."], "doubts": ["Some of these results are doubtful; see the notes after them."], "notes_on_the_results": {"doubts": ["On PET-MAD the molecule broke as it landed in 26 of 112 tries, so it probably also has a faster way to split than this one."]}, "run_times": ["a search for a fragment's poses with the learned potential PET-MAD (139 atoms): 3,789 s on 16 vCPUs (Intel Xeon).", "a search for a step's saddles with the learned potential PET-MAD (139 atoms): 1,697 s on 16 vCPUs (Intel Xeon).", "rev-vdW-DF2 search for a saddle and its ends in our DFT code, with the learned potential PET-MAD choosing the steps, 2 runs (139 atoms): 536 to 1,204 s each on 16 vCPUs (AMD EPYC).", "rev-vdW-DF2 relaxation of a slab in our DFT code (108 atoms): 70 s on 16 vCPUs (AMD EPYC).", "rev-vdW-DF2 single point on a slab in our DFT code, with a search for lower electronic states, 3 runs (108 to 139 atoms): 65 to 739 s each on 16 vCPUs (AMD EPYC).", "r²SCAN+rVV10 single point on a slab in our DFT code, with a search for lower electronic states, 2 runs (108 to 139 atoms): 272 to 367 s each on 16 vCPUs (AMD EPYC).", "optB88-vdW single point on a slab in our DFT code, with a search for lower electronic states, 2 runs (108 to 139 atoms): 76 to 121 s each on 16 vCPUs (AMD EPYC, Intel Xeon).", "RPBE single point on a slab in our DFT code, with a search for lower electronic states, 2 runs (108 to 139 atoms): 59 to 70 s each on 16 vCPUs (AMD EPYC, Intel Xeon).", "searches for saddles and their ends with a learned potential, and not DFT (139 atoms): 26 s on one shared H100.", "rev-vdW-DF2 force constants of an adsorbate by finite differences in our DFT code, 6 runs (139 atoms): 734 to 1,645 s each on 16 vCPUs (AMD EPYC, Intel Xeon)."]}